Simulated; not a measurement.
{"formula": "Sn2O3", "space_group": "R-3", "property": "point defect", "of": {"defect": "C on O's site"}, "method": {"name": "r²SCAN+rVV10 supercell at one k-point, searched from several starting structures in PBEsol, corrected for its size, and set against HSE06's band edges", "program": "VASP 6.6.1, with our DFT code for the band edges and the permittivity, and pydefect 0.10.1 for the correction", "known_error": "Twenty-four acceptors' levels were 0.26 eV from measured ones on average, and mostly too deep, and localised holes were up to 0.8 eV too deep; formation energies were 0.5 eV off for Schottky and Frenkel pairs, nearly all in halides, and a like calculation of neutral oxygen vacancies was 0.8 eV off."}, "notes": ["Charges from +2 to −2 were calculated, in a supercell of 60 atoms whose images lie 10.6 Å apart. There, at one mean-value k-point, away from Γ, VASP relaxed 19 defect structures with PBEsol, and then, with r²SCAN+rVV10, the best at each charge that the defect held. A relaxation stops, often at its first step in the second functional, once it is predicted to gain under 4 meV more in the first or 8 meV in the second, and that gain is counted. One that runs out of steps may have up to 50 meV left. The size correction (after Kumagai and Oba) uses a static permittivity of 7.6 to 10.1 by axis.", "The remaining notes are on the crystal's structure and ground state.", "The gap in r²SCAN+rVV10 is typically 20 to 30% too narrow, by our tests."], "caution": "Some of these results are doubtful; see the notes after them.", "structure": {"cell": {"a": 5.314, "c": 20.602}, "sites": [["Sn", "6c", 0, 0, 0.1072], ["Sn", "6c", 0, 0, 0.3331], ["O", "18f", 0.0009, 0.3472, 0.0541]], "relaxed_in": "r²SCAN+rVV10", "starting_structure": "a calculated one from the Open Quantum Materials Database"}, "values": {"host_band_gap_eV": 3.21, "stable_charges": null, "transition_levels": [{"charges": "0/-1", "above_valence_band_eV": null, "below_conduction_band_eV": null}, {"charges": "-1/-2", "above_valence_band_eV": 1.68, "below_conduction_band_eV": 1.54, "kind": "hole localised at the defect"}], "formation_energy_with_fermi_level_at_valence_band_top_eV": {"0": null, "-1": 5.36, "-2": 7.04}, "formation_energy_with_fermi_level_in_mid_gap_eV": 3.76, "growth_for_these_energies": {"favours_the_defect": "most", "chemical_potentials_from_elements_at_0_K_eV": {"C": 0.0, "O": -2.93}, "in_equilibrium_with": ["the phases into which the crystal would decompose, in its place", "elemental C", "elemental Sn", "solid SnO₂ from the Materials Project"]}, "unpaired_electrons": {"-1": 1, "-2": 0}}, "ground_state": {"method": "r²SCAN+rVV10", "program": "our DFT code", "energy_above_hull_meV_per_atom": 85, "magnetic_order": "none"}, "notes_on_the_results": {"notes": ["Aligned by the mean electrostatic potential, HSE06's valence-band top lies 0.26 eV below r²SCAN+rVV10's, and its conduction-band bottom 0.31 eV above r²SCAN+rVV10's, whose gap is 2.64 eV with the supercell's settings. These values leave out spin–orbit coupling, which hardly changes the ground state's gap. Unless it is said below, a deep level stays put while those edges move, so its depth changes by that edge's shift.", "The level (0/−1) isn't given: a further hole may well be held like the one before it, but this method can't show how deeply. At the level (−1/−2) the hole is localised on a single Sn (one with 1 C and 2 O neighbours). Its energy is taken from the orbital that it empties, in the distorted cell with that orbital filled, since r²SCAN would spread it out, and moves with the valence-band top from r²SCAN to HSE06. In our tests holes that spread this far over their neighbours came out 0.2 to 0.3 eV too deep in a cell of the usual size.", "At a charge of −2, it has 4 Sn at 2.14 to 2.35 Å, where O had 3 Sn at 2.06 to 2.14 Å, and lies 0.4 Å off the site, and one Sn atom has moved 1.1 Å towards the defect's site. At a charge of +1, with one unpaired electron and 65% of the atoms' spin on one C, it has 3 Sn at 2.08 to 2.16 Å, where O had 3 Sn at 2.06 to 2.14 Å, and lies 0.5 Å off the site, and one Sn atom has moved 1.2 Å off its site. At a charge of −1 the defect has the localised hole. 42% of its orbital is on one Sn, with 15% on one C nearby. The Sn's bond to C, of 2.20 Å, shortens by 0.07 Å, and its 2 bonds to O, of 2.20 Å, shorten by 0.10 Å. The Sn moves 0.25 Å relative to those neighbours.", "At a charge of +2 it or the atoms near it can rearrange, but the best such structure that was found misses being stable by 0.12 eV where it comes nearest: it has 1 O at 1.21 Å and 2 Sn at 2.16 to 2.20 Å, where O had 3 Sn at 2.06 to 2.14 Å (of which 1 Sn is now 4.09 Å away), and lies 2.9 Å off the site, and one O atom has moved 1.4 Å away from the defect's site.", "These energies put the crystal 85 meV per atom above its competing phases of other formulas, so it is taken as level with them, which narrows the chemical potentials' range or fixes them.", "The following capture's numbers are only for information, and aren't settled, since the carrier is loosely trapped, and in GaN such a one's emission came out 0.8 eV too low. At a charge of −1 the defect can capture an electron from the conduction-band bottom, which frees 1.54 eV. The atoms then move, by 3.1 amu^½ Å in mass-weighted distance, and give 0.65 eV to phonons, so the emission peaks at 0.89 eV. Of that relaxation, 0.21 eV is the correction for the cell's size, mostly for the ions' polarisation beyond it. The motion and its forces are only those within the cell. By the forces that set off that motion, the phonons' mean energy is 47 meV, and so the Huang–Rhys factor is 14. That makes the band 0.41 eV wide at half its height in the cold, and 0.48 eV at 300 K. The two states' parabolas cross 0.30 eV up, which is the classical barrier to capture without light. Any error in HSE06's gap passes into these energies.", "These further numbers aren't settled. A state at a charge of 0 isn't counted, since this method can't put a further, loosely held hole on the same footing as the trapped first one. If it is counted, then by r²SCAN+rVV10's own states, at +2, +1, 0, −1 and −2, without the trapped one, (+1/0) lies 0.17 eV above the valence-band top, and (0/−1) lies 1.27 eV above the valence-band top.", "Whether a charge more positive than 0 is stable isn't known, since that turns on an energy that this method can't give.", "These numbers aren't settled, and are only for information. The charges that came out stable are +1, −1 and −2. With the Fermi level at the valence-band top, the formation energy came out at 4.36 eV at a charge of +2, 4.24 eV at +1 and 5.25 eV or less at 0. A bound isn't a run's energy, but that of the next charge with a weakly bound carrier added. Counted from the valence-band top, the runs put the level (+1/−1) at 0.56 eV.", "O₂ is taken as no richer than at 1000 K and 1 bar, and all else is at 0 K. No growth is in equilibrium with so unstable a crystal. Its own atoms' chemical potentials are on average 0.08 eV higher than those that are used, and one element's may be many times that, which would shift the formation energies, but not the levels.", "Only the nearest neighbours are listed, so longer bonds may be left out. HSE06 often makes so wide a gap too narrow, by a few tenths of an eV or, in the widest, by over 2 eV, so levels may lie further from one edge or both than is given, and one just inside the true gap may be missed. The edges' error also passes into the formation energies of charged states, and of those with a shallow or localised carrier.", "The remaining notes are on the crystal's structure and ground state.", "Only estimates put some other structures of this formula higher, so one may still be lower. They rest partly on a stored DFT result in our DFT code's r²SCAN, shifted by a fit to the scale of our DFT code's r²SCAN+rVV10, and partly on a structure that a learned potential relaxed, and DFT didn't."]}, "run_times": {"this_property": ["Our DFT code, r²SCAN single point, 2 runs (10 atoms): 5 s (81 k-points) and 8 s (245 k-points) on 4 vCPUs (Intel Xeon).", "Our DFT code, r²SCAN single point with band energies, 4 runs (10 atoms): from 4 s (128 k-points, bands at 4 k-points) to 9 s (81 k-points, bands at 69 k-points) on 4 vCPUs, summing to 27 s.", "Our DFT code, HSE06 single point with band energies (10 atoms, 81 k-points, bands at 3 k-points): 69 s on 16 vCPUs (AMD EPYC).", "Our DFT code, r²SCAN DFPT Γ-point phonons, permittivity and Born charges with their ground state (10 atoms, 81 k-points, further k-points of its own for the field's response): 35 s on 4 vCPUs (Intel Xeon 6975P-C).", "pydefect, finite-size charge corrections, 30 runs: 2 to 3 s each on 4 vCPUs, summing to 63 s.", "Its runs, timed or not, include those on the perfect crystal, and any on an element, but not those behind its hull of competing phases."]}}